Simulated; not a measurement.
{"formula": "Na2Sn5Br12", "space_group": "C2/m", "property": "Bader charges", "method": {"name": "r²SCAN+rVV10, with Bader's analysis of the density", "program": "our DFT code", "known_error": "In our tests on over 100 crystals, our DFT code's and VASP's mean charges of an element differed by 0.01 e in the median, and by about 0.3 e at most, in perchlorates, where our DFT code's match a calculation with all the electrons."}, "notes": ["Sites are numbered by element in the order of the structure's list, and are given only where an element's atoms differ by 0.05 e or more.", "A Bader charge is not an oxidation state: in a salt it's usually smaller, and in an alloy it also counts how the atoms share the space.", "Our own script averages the atoms' charges, and gives any maximum of the density on a bond between two like atoms of a non-metal or metalloid to those atoms.", "The values leave out spin–orbit coupling.", "The remaining notes are on the crystal's structure and ground state.", "The gap of a halide in r²SCAN+rVV10 is typically 25 to 35% too narrow, by our tests."], "structure": {"cell": {"a": 15.452, "b": 8.46, "c": 10.347, "beta": 109.48}, "sites": [["Na", "4g", 0, 0.2459, 0], ["Sn", "2c", 0, 0, 0.5], ["Sn", "4i", 0.2473, 0, 0.0033], ["Sn", "4i", 0.3378, 0, 0.6359], ["Br", "4i", 0.0656, 0, 0.8223], ["Br", "4i", 0.4834, 0, 0.1884], ["Br", "8j", 0.128, 0.2531, 0.5111], ["Br", "8j", 0.1906, 0.2302, 0.1537]], "relaxed_in": "r²SCAN+rVV10", "starting_structure": "a calculated one from the Alexandria database"}, "values": {"mean_charges_e": {"Na": 0.87, "Sn": 1.19, "Br": -0.64}, "charges_of_unlike_sites_e": {"Sn1": 1.23, "Sn2": 1.18, "Sn3": 1.18, "Br1": -0.66, "Br2": -0.68, "Br3": -0.6, "Br4": -0.65}, "mean_basin_volumes_Å3": {"Na": 9.9, "Sn": 25.2, "Br": 40.2}}, "ground_state": {"method": "r²SCAN+rVV10", "program": "our DFT code", "energy_above_hull_meV_per_atom": 68, "magnetic_order": "none"}, "run_times": {"this_property": ["Our DFT code, r²SCAN+rVV10 single point with Bader charges (19 atoms, 72 k-points): 33 s on 16 vCPUs (Intel Xeon)."]}}